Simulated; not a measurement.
{"formula": "V8Rh", "space_group": "I4/mmm", "property": "orbital make-up of the electronic states", "method": {"name": "r²SCAN, with Löwdin's projections of the states", "program": "our DFT code", "known_error": "In our tests on 61 crystals, our DFT code and VASP agreed within 0.05 eV on a centre and 1 point on a share nine times in ten, but another choice of orbitals often changes a share by 10 to 60% of itself, and typically moves a centre by 0.1 eV, or by 0.3 for an early metal's d and 0.7 for a metal's p."}, "notes": ["Our DFT code projects the states on free atoms' orbitals, made orthogonal by Löwdin's method, and our own script averages over energy, so counts and shares are approximate.", "A shell's centre is the mean energy of the middle 80% of its filled states, over all its element's atoms, and its marks are the means around their 10% and 90% points. Its count includes its share of the bonds, so a formally empty shell has one too.", "Energies are from the Fermi level, and states are counted down to −12 eV, or −17 for V 3d. A shell may have gaps between its marks, so its centre is a mean and needn't be a level. Weight in a distant band can pull a mark far out, and the centre too.", "Densities of states are of both spins, and are converged to about 5%, except beside narrow peaks and in dips. Those at the Fermi level are averaged over about 0.1 eV, so beside a steep edge they take in its tail.", "The rest of the states lies in shells that aren't named, such as most elements' outer s, or in no orbital, as between the atoms. Most metals' empty p shells aren't projected on, so their neighbours' counts and shares take in part of that weight."], "caution": "The crystal's structure or ground state is in some doubt; see the notes after the results.", "structure": {"cell": {"a": 8.923, "c": 2.987}, "sites": [["V", "8h", 0.3307, 0.3307, 0], ["V", "8i", 0.3339, 0, 0], ["Rh", "2a", 0, 0, 0]], "relaxed_in": "r²SCAN", "starting_structure": "a calculated one from the Open Quantum Materials Database"}, "values": {"filled_shells": {"V 3d": {"electrons_per_atom": 4.0, "centre_eV": -1.45, "lower_mark_eV": -3.3, "upper_mark_eV": -0.3}, "Rh 4d": {"electrons_per_atom": 8.2, "centre_eV": -3.65, "lower_mark_eV": -4.6, "upper_mark_eV": -1.7}}, "states_at_the_fermi_level_per_eV_per_atom": 1.14, "mean_states_per_eV_per_atom_in_ranges_from_the_fermi_level": {"−1.5 to 0 eV": 1.55, "−0.3 to 0 eV": 1.33, "0 to 0.3 eV": 0.83, "0 to 1.5 eV": 0.93}, "shares_at_the_fermi_level_percent": {"V 3d": 86, "Rh 4d": 3, "the rest": 12}, "states_at_the_fermi_level_per_eV_per_atom_of_its_element": {"V 3d": 1.1, "Rh 4d": 0.26}}, "ground_state": {"method": "r²SCAN", "program": "our DFT code", "energy_above_hull_meV_per_atom": 2, "magnetic_order": "ferromagnetic", "kind_of_order_is_decided_in_this_method": false}, "notes_on_the_results": {"notes": ["Within 1.5 eV of the Fermi level the density of states, per eV and atom and averaged over about 0.1 eV, is highest (1.71) at −0.50 eV. It stays above half of that from −2.33 to +0.13 eV. Within 1.5 eV of the Fermi level it is lowest (0.60) at +0.35 eV.", "The remaining notes are on the crystal's structure and ground state.", "The magnetic order is undecided, since the lowest states are too close to rank with confidence. DFT often gives a metal weak moments that the real one lacks, so this one's may not be real."]}, "run_times": {"this_property": ["Our DFT code, r²SCAN single point with density of states, 3 runs (9 atoms, 23×23×23 k-mesh for the density of states, spin-polarised): from 2.5 min (13×13×13 k-mesh) to 3.8 min (19×19×19 k-mesh) on 16 vCPUs (AMD EPYC), summing to 8.9 min."]}}